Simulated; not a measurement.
{"formula": "RuRhGaSi", "space_group": "F-43m", "property": "plasma frequency and Fermi velocity", "method": {"name": "r²SCAN", "program": "The DFT code and BoltzTraP2 26.3.1", "known_error": "In our tests on 28 metals, its plasma frequencies missed the measured ones by 13% in the median and were mostly too high, most of all in the magnets Fe and FeSn, at 1.7 and 2.6 times the measured."}, "notes": ["BoltzTraP2 interpolated the bands from 2024 irreducible k-points. The sums over the Fermi surface are at 300 K, without spin–orbit coupling. The plasma frequency is Drude's, unscreened. All electrons are taken to have one mean free path λ, which isn't calculated. Correlations that make electrons heavier are left out."], "structure": {"cell": {"a": 5.92}, "sites": [["Ru", "4a", 0, 0, 0], ["Rh", "4b", 0.5, 0.5, 0.5], ["Ga", "4c", 0.25, 0.25, 0.25], ["Si", "4d", 0.75, 0.75, 0.75]], "relaxed_in": "r²SCAN", "starting_structure": "a calculated one from the Alexandria database"}, "values": {"plasma_frequency_eV": 4.07, "rms_fermi_velocity_1e5_m_per_s": 5.38, "resistivity_times_mean_free_path_1e-16_ohm_m2": 21.2}, "ground_state": {"method": "r²SCAN", "program": "dft", "energy_above_hull_meV_per_atom": 88, "magnetic_order": "none"}, "notes_on_the_results": {"notes": ["On their own k-mesh, these sums have 0.28 states per eV and atom at the Fermi level."]}, "run_times": {"this_property": ["r²SCAN single point with band energies, 8 runs (4 atoms, 1,024 k-points): from 8 s (bands at 56 k-points) to 23 s (bands at 816 k-points) on 4 vCPUs, summing to 2.0 min.", "r²SCAN single point with band energies (4 atoms, 1,024 k-points, bands at 2,024 k-points): 8 s on 16 vCPUs (AMD EPYC).", "BoltzTraP2, band interpolation and Boltzmann transport, 5 runs (4 atoms, 4 bands): from 10 s (145 irreducible k-points) to 61 s (2,024 irreducible k-points) on 4 vCPUs, summing to 1.9 min.", "Together these used 18 vCPU-minutes."]}}